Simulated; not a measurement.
{"formula": "KBr", "space_group": "Fm-3m", "property": "electronic permittivity and Born charges", "method": {"name": "HSE06 perturbation theory, with the ions held, on the structure from r²SCAN+rVV10", "program": "dft", "known_error": "In our tests of HSE06 on 19 crystals without moments, the electronic permittivity was typically 2% from the measured one, and at worst 35% too low."}, "notes": ["The indices and the reflectance, at normal incidence, hold well below the gap and above the vibrations, and the polarisability is by Clausius and Mossotti's relation.", "The structure's stability wasn't tested in HSE06.", "The remaining notes are on the crystal's structure and ground state.", "The gap of a halide in r²SCAN+rVV10 is typically 25 to 35% too narrow, by our tests."], "caution": "The crystal's structure or ground state is in some doubt; see the notes after the results.", "structure": {"cell": {"a": 6.54}, "sites": [["K", "4a", 0, 0, 0], ["Br", "4b", 0.5, 0.5, 0.5]], "relaxed_in": "r²SCAN+rVV10", "starting_structure": "a measured one from the Crystallography Open Database"}, "values": {"electronic_permittivity": 2.45, "refractive_index": 1.57, "principal_refractive_indices": [1.567, 1.567, 1.567], "birefringence": 0.0, "reflectance_below_the_gap": 0.049, "electronic_polarisability_Å3_per_formula_unit": 5.45, "electronic_permittivity_tensor": [[2.45, 0, 0], [0, 2.45, 0], [0, 0, 2.45]], "born_charges_e": [{"site": "K", "mean": 1.12}, {"site": "Br", "mean": -1.12}]}, "measured": ["The measured electronic permittivity is 2.34 (quoted by Onishi and Fu, arXiv:2406.06783, 2024).", "The measured refractive index is 1.539, for light of 1,701 nm, at 22 °C, on a single crystal (quoted by Ballard et al., University of Michigan Report 2389-11-S, 1959).", "An index that is measured with visible or near-infrared light lies above its long-wavelength limit, and the more so the nearer the light is to the gap.", "Measured: electronic permittivity 2.33 (NaCl type).", "Measured: electronic permittivity 2.39 (298 K).", "Measured: electronic permittivity 2.39 (rock salt).", "Measured: refractive index 1.527 (at 9724 nm, 295.15 K).", "Measured: refractive index 1.53.", "Measured: refractive index 1.537 (at 2700 nm)."], "ground_state": {"method": "r²SCAN+rVV10", "program": "dft", "energy_above_hull_meV_per_atom": 0, "magnetic_order": "none"}, "notes_on_the_results": {"notes": ["The remaining notes are on the crystal's structure and ground state.", "Learned potentials relaxed some other structures of this formula and put them higher, and DFT didn't calculate them, so one may still be lower."]}, "run_times": {"this_property": ["HSE06 single point (2 atoms, 4×4×4 k-mesh): 5 s on 16 vCPUs (AMD EPYC).", "HSE06 DFPT permittivity and Born charges with their ground state (2 atoms, 4×4×4 k-mesh, 4×4×4 k-mesh for the field's response in a reduced basis, 8×8×8 k-mesh for the sum of the electric susceptibility, 3×3×3 k-mesh for the exact exchange in that response): 35 s on 16 vCPUs (AMD EPYC).", "Together these used 11 vCPU-minutes."]}}